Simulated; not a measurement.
{"formula": "Y2FeAgC", "space_group": "P4/mmm", "property": "Bader charges", "method": {"name": "r²SCAN, with Bader's analysis of the density", "program": "our DFT code", "known_error": "In our tests on over 100 crystals, our DFT code's and VASP's mean charges of an element differed by 0.01 e in the median, and by about 0.3 e at most, in perchlorates, where our DFT code's match a calculation with all the electrons."}, "notes": ["A Bader charge is not an oxidation state: in a salt it's usually smaller, and in an alloy it also counts how the atoms share the space.", "Our own script averages the atoms' charges, and gives any maximum of the density on a bond between two like atoms of a non-metal or metalloid to those atoms.", "Electrons between the atoms, as in an electride, count as an atom's unless the density has a maximum there.", "The remaining notes are on the crystal's structure and ground state.", "r²SCAN can give a metal moments that are too large, or that the real one lacks, and can choose the wrong order."], "values": {"mean_charges_e": {"Y": 1.69, "Fe": -0.04, "Ag": -1.47, "C": -1.88}, "mean_basin_volumes_Å3": {"Y": 15.7, "Fe": 17.7, "Ag": 29.9, "C": 14.8}}, "structure": {"cell": {"a": 5.007, "c": 3.743}, "sites": [["Y", "2e", 0, 0.5, 0.5], ["Fe", "1a", 0, 0, 0], ["Ag", "1c", 0.5, 0.5, 0], ["C", "1b", 0, 0, 0.5]], "relaxed_in": "r²SCAN", "starting_structure": "a calculated one from the Open Quantum Materials Database"}, "ground_state": {"method": "r²SCAN", "program": "our DFT code", "energy_above_hull_meV_per_atom": 0, "magnetic_order": "antiferromagnetic"}, "run_times": {"this_property": ["Our DFT code, r²SCAN single point with Bader charges (10 atoms, 490 k-points, spin-polarised): 23 s on 16 vCPUs (AMD EPYC)."]}}